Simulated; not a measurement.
{"formula": "Y6Ni20P13", "space_group": "P-6", "property": "Bader charges", "method": {"name": "r²SCAN, with Bader's analysis of the density", "program": "our DFT code", "known_error": "In our tests on over 100 crystals, our DFT code's and VASP's mean charges of an element differed by 0.01 e in the median, and by about 0.3 e at most, in perchlorates, where our DFT code's match a calculation with all the electrons."}, "notes": ["Sites are numbered by element in the order of the structure's list, and are given only where an element's atoms differ by 0.05 e or more.", "A Bader charge is not an oxidation state: in a salt it's usually smaller, and in an alloy it also counts how the atoms share the space.", "Our own script averages the atoms' charges, and gives any maximum of the density on a bond between two like atoms of a non-metal or metalloid to those atoms.", "Electrons between the atoms, as in an electride, count as an atom's unless the density has a maximum there."], "structure": {"cell": {"a": 12.578, "c": 3.743}, "sites": [["Y", "3j", 0.1365, 0.5215, 0], ["Y", "3k", 0.1971, 0.1457, 0.5], ["Ni", "1a", 0, 0, 0], ["Ni", "1d", "1/3", "2/3", 0.5], ["Ni", "3j", 0.1053, 0.7504, 0], ["Ni", "3j", 0.3477, 0.0928, 0], ["Ni", "3j", 0.5622, 0.1383, 0], ["Ni", "3k", 0.0783, 0.3112, 0.5], ["Ni", "3k", 0.4214, 0.4038, 0.5], ["Ni", "3k", 0.5184, 0.262, 0.5], ["P", "1e", "2/3", "1/3", 0], ["P", "3j", 0.0517, 0.1963, 0], ["P", "3j", 0.3844, 0.2867, 0], ["P", "3k", 0.1899, 0.7203, 0.5], ["P", "3k", 0.4349, 0.0563, 0.5]], "relaxed_in": "r²SCAN", "starting_structure": "a calculated one from the Materials Project"}, "values": {"mean_charges_e": {"Y": 1.73, "Ni": 0.0, "P": -0.79}, "charges_of_unlike_sites_e": {"Ni1": -0.54, "Ni2": -0.54, "Ni3": -0.02, "Ni4": 0.0, "Ni5": 0.07, "Ni6": -0.03, "Ni7": 0.01, "Ni8": 0.31, "P1": -0.34, "P2": -0.93, "P3": -0.71, "P4": -0.95, "P5": -0.73}, "mean_basin_volumes_Å3": {"Y": 13.6, "Ni": 11.4, "P": 15.7}}, "ground_state": {"method": "r²SCAN", "program": "our DFT code", "energy_above_hull_meV_per_atom": 0, "magnetic_order": "none"}, "run_times": {"this_property": ["Our DFT code, r²SCAN single point with Bader charges (39 atoms, 208 k-points): 1.7 min on 16 vCPUs (AMD EPYC)."]}}